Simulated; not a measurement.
{"formula": "Ho2Au2Sn", "space_group": "P4_2/mnm", "property": "optical response and colour of a metal", "method": {"name": "r²SCAN", "program": "our DFT code", "known_error": "In our tests on 21 metals, its reflectance near 633 nm missed the measured one by 4 percentage points in the median, but by 19 to 28 in copper, TiN and AuAl₂, and in an earlier test by 38 in VN."}, "notes": ["The spectrum is that of independent particles, without local fields or spin–orbit coupling. The free electrons' damping isn't calculated, but taken as 0.1 eV. The transitions between bands are smeared by 0.1 eV, and their lifetimes, which would smooth peaks and dips, are left out.", "A reflectance is a flat surface's at normal incidence, and the colour is that of its mirror reflection in daylight. They and ε are means over polarisations. The film is free-standing and has that mean ε, and the sunlight is AM1.5G. The sphere is far smaller than the wavelength, and a value for a range is a mean over photon energy.", "r²SCAN puts the filled d bands of Au too high, so any transitions from them begin too low, in a true metal by some tenths of an eV. The 4f electrons of Ho are held in the core, so every transition from or to them is missing.", "The lowest plasmon is taken as the first energy at which ε₁ rises through zero with an ε₂ under 2, or under 5 if that zero is sharp. The strongest peak of energy loss can lie far higher. Over 8 eV ε₁ often grazes zero, so the plasmon can be many eV wide, and another zero could have counted. Its energy hasn't been tested against measurement.", "The remaining notes are on the crystal's structure and ground state.", "Ho is calculated as trivalent, with its 4f electrons held in the core, so their moment and levels are left out. Its PAW file is pslibrary's, regenerated with an added f projector that was set by agreement with VASP.", "The ground state's values with spin–orbit coupling are our DFT code's without it, plus the changes that VASP finds in r²SCAN, since our DFT code can't add it with our PAW files that hold 4f electrons in the core."], "caution": "The crystal's structure or ground state is in some doubt; see the notes after the results.", "values": {"unscreened_plasma_energy_of_free_electrons_eV": 3.34, "least_unscreened_plasma_energy_over_polarisations_eV": 2.82, "polarisation_of_plasmon_and_onset": "along c", "lowest_plasmon_eV": 14.09, "interband_onset_eV": null, "reflectance_percent": {"450 nm": 58, "550 nm": 62, "633 nm": 59, "650 nm": 59}, "permittivity_at_633_nm": {"ε1": 0.88, "ε2": 23}, "interband_ε2": {"0.5 eV": 59, "0.75 eV": 52, "1 eV": 44, "1.25 eV": 34, "1.5 eV": 27, "2 eV": 24, "3 eV": 14, "5 eV": 5.7}, "colour_CIELAB": {"L*": 82, "a*": -1, "b*": 3, "C*": 3}, "sunlight_absorbed_by_an_opaque_piece_percent": 37, "daylight_through_a_10_nm_film_percent": 20, "width_of_hyperbolic_range_eV": 0.0, "absorption_of_a_small_sphere_in_water_um2_per_um3": {"400 to 700 nm": 16, "700 to 1350 nm": 4.0}, "mean_interband_ε2_from_800_to_2500_nm": 42}, "structure": {"cell": {"a": 7.822, "c": 7.454}, "sites": [["Ho", "4f", 0.1591, 0.1591, 0], ["Ho", "4g", 0.3185, 0.6815, 0], ["Au", "8j", 0.3722, 0.3722, 0.2258], ["Sn", "4d", 0, 0.5, 0.25]], "relaxed_in": "r²SCAN", "starting_structure": "a calculated one from the Materials Project"}, "ground_state": {"method": "r²SCAN", "program": "our DFT code", "energy_above_hull_meV_per_atom": 39, "magnetic_order_without_4f_moments": "none"}, "notes_on_the_results": {"notes": ["The free electrons' plasma energy is 3.34 eV (2.8 across c and 4.2 along c). The plasmon is given for light polarised along c, where the crystal conducts best. That polarisation's ε₁ first rises through zero at 6.14 eV, but with an ε₂ of 3.8 that is too damped to count as a plasmon. With such a loss a zero counts only if its width is under a fifth of its energy, and this one's width is 3.02 eV. The lowest zero that is sharp, or has little loss, is the plasmon at 14.09 eV.", "For light polarised along c, the ε₂ of the transitions between bands is already over 1 at 0.3 eV, the lowest energy that is looked at, so no onset is given. A clear window, in which it stays under 1 just above the plasmon, is looked for only where the plasmon lies under 5 eV.", "At 633 nm, by axis, ε is 6.6 + 28i across c and −10 + 14i along c. Depending on the polarisation, it reflects 56% across c and 66% along c, a contrast of 10 points.", "The absorption of a small sphere of it in water has no strong, clear peak between 0.5 and 5 eV, but rises to 80 μm² per μm³ by 5 eV. The sphere's plasmon needs ε₁ near −3.5 and a small ε₂.", "From 0.41 eV to 2.14 eV, ε₁ is negative for one polarisation and positive for another, and that is the widest of several such stretches. But to count as hyperbolic it has to be larger in size than ε₂ in both, and no such range is 0.05 eV wide. Within that stretch it comes nearest at 0.68 eV, where ε is 26 + 43i across c and −45 + 73i along c.", "The remaining notes are on the crystal's structure and ground state.", "Learned potentials relaxed some other structures of this formula and put them higher, and DFT didn't calculate them, so one may still be lower."]}, "run_times": {"this_property": ["Our DFT code, r²SCAN single point with independent-particle optics (20 atoms, 128 k-points, 318 bands, k·p interpolation between the k-points): 5.0 min on 4 vCPUs (AMD EPYC)."]}}